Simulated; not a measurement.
{"formula": "Ba3MgSn", "space_group": "P2_1/c", "property": "plasma frequency and Fermi velocity", "method": {"name": "r²SCAN", "program": "The DFT code and BoltzTraP2 26.3.1", "known_error": "In our tests on 28 metals, its plasma frequencies missed the measured ones by 13% in the median and were mostly too high, most of all in the magnets Fe and FeSn, at 1.7 and 2.6 times the measured."}, "notes": ["BoltzTraP2 interpolated the bands from 540 irreducible k-points. The sums over the Fermi surface are at 300 K, without spin–orbit coupling. The plasma frequency is Drude's, unscreened. All electrons are taken to have one mean free path λ, which isn't calculated. Correlations that make electrons heavier are left out."], "caution": "The crystal's structure or ground state is in some doubt; see the notes after the results.", "values": {"plasma_frequency_eV": 1.38, "rms_fermi_velocity_1e5_m_per_s": 2.33, "resistivity_times_mean_free_path_1e-16_ohm_m2": 64.2, "lowest_plasma_frequency_eV": 0.95, "highest_plasma_frequency_eV": 1.71, "resistivity_times_mean_free_path_along_best_axis_1e-16_ohm_m2": 44.0, "resistivity_times_mean_free_path_along_worst_axis_1e-16_ohm_m2": 113}, "structure": {"cell": {"a": 9.116, "b": 8.986, "c": 11.547, "beta": 114.21}, "sites": [["Ba", "4e", 0.1555, 0.1564, 0.4333], ["Ba", "4e", 0.2343, 0.5338, 0.6688], ["Ba", "4e", 0.2948, 0.5166, 0.276], ["Mg", "4e", 0.4335, 0.6725, 1.021], ["Sn", "4e", 0.0743, 0.7292, 0.8884]], "relaxed_in": "r²SCAN", "starting_structure": "a calculated one from the Alexandria database"}, "ground_state": {"method": "r²SCAN", "program": "dft", "energy_above_hull_meV_per_atom": 59, "magnetic_order": "none"}, "notes_on_the_results": {"notes": ["The plasma frequency is 1.71 eV along b, 1.37 at 8° from c and 0.95 at 8° from the normal to the bc plane, with a root mean square of 1.38. On their own k-mesh, these sums have 0.58 states per eV and atom at the Fermi level.", "The resistivity times λ is 44.0 × 10⁻¹⁶ Ω m² along b, 65.8 at 8° from c and 113 at 8° from the normal to the bc plane, with a harmonic mean of 64.2.", "The remaining notes are on the crystal's structure and ground state.", "The crystal's relaxation moved far from the starting structure."]}, "run_times": {"this_property": ["r²SCAN single point with band energies, 7 runs (20 atoms, 60 k-points): from 25 s (bands at 33 k-points) to 2.1 min (bands at 320 k-points) on 16 vCPUs (Intel Xeon), summing to 9.4 min.", "BoltzTraP2, band interpolation and Boltzmann transport, 4 runs (20 atoms, 9 bands): from 2 s (33 irreducible k-points) to 2 s (540 irreducible k-points) on 4 vCPUs (AMD EPYC), summing to 8 s.", "Together these used 2.5 vCPU-hours."]}}